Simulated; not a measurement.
{"material": "Zn on diamond(001)", "family": "contacts to diamond", "design": {"semiconductor": "diamond", "face": "(001)", "contact": "Zn", "termination": null}, "name": "Zn on diamond(001)", "semiconductor": "diamond", "semiconductor_face": "(001)", "contact": "Zn", "contact_structure": "hcp", "contact_space_group": "P6_3/mmc", "spin": "none, so any magnetic order is left out", "terminating_element": null, "segregated_element": null, "method": "Periodic cells of alternating semiconductor and contact, each with two interfaces and its own orientation of the contact, which takes the strain. The learned potential PET-MAD chose each cell's endings and arrangement. Our DFT code then relaxed all but the semiconductor's middle in r²SCAN (PAW, 480 eV). A barrier joins r²SCAN's Fermi level to the bulk's HSE06 band edges through the electrostatic potential in that middle, with spin–orbit coupling in the valence edge. It and the interface energy are means of the cell's two interfaces. The interface energy is against the bulk semiconductor and the strained contact, whose strain energy is the learned potential's, at the chemical potentials given, which are in the middle of any range that is left free, and against the pure element for any added atoms. That with no reservoir has each cell at the potentials that favour it least, of those that the two crystals allow. A relaxation has settled once its forces are under 0.12 eV/Å and the next step promises under 0.03 eV, or once they are under 0.35 eV/Å and two steps have gained under 0.03 eV.", "check_against_measurements": {"summary": "This method failed its comparison with measurements on such contacts. Against published hole barriers of 38 contacts on bare or terminated diamond, it was 0.62 eV off (root mean square), and 0.31 eV too high on average. The difference between two contacts or terminations was 0.66 eV off, which ties with the 0.67 eV of predicting none. Compounds and interface energies are unchecked. That comparison came before terminated faces were made to keep their order, and a rerun of most of those cases was no better. The calculated gap is 5.30 eV, against a measured 5.47 (as quoted by Baumann and Nemanich, Journal of Applied Physics 83, 2072, 1998). So these values are this method's, and aren't known to be a real contact's.", "properties": {}}, "notes": ["with one cell, the barrier is that of the arrangement found, and another search could give a different one", "every interface is clean and at 0 K; the search lets the outer 3 to 4 Å of each crystal mix, which for a reactive metal can take up most or all of the contact, as that may be only 11 Å thick", "the search is short and can miss the lowest arrangement, and the barriers have no image lowering or band bending", "the k-mesh is shifted to leave out the zone's centre, so states at a band's very edge aren't sampled; a negative barrier means that the Fermi level lies in the band, and its size is rough", "VASP supplied the band edges' small steps from the k-mesh to the true extrema, and the spin–orbit shift"], "caution": "Some of these results are doubtful; see the notes after them.", "electron_barrier_eV": 4.54, "hole_barrier_eV": 0.75, "hse06_band_gap_eV": 5.3, "interface_energy_J_per_m2": 3.83, "interface_energy_with_no_reservoir_J_per_m2": 3.83, "values_are": "means over the cells", "cells_without_a_result": 0, "barrier_standard_error_eV": 0.14, "barrier_standard_error_is": "from the 0.14 eV by which such a contact's cells usually scatter", "chemical_potentials_against_the_elements_eV": {"C": 0.0, "Zn": 0.0}, "cells": [{"contact_face": "(10-10)", "contact_strains_percent": [5.2, -4.2], "area_angstrom2": 25.4, "formula": "C88Zn24", "electron_barrier_eV": 4.54, "hole_barrier_eV": 0.75, "interface_energy_J_per_m2": 3.83, "k_mesh": [6, 6, 1], "largest_force_eV_per_angstrom": 0.218, "relaxation_settled": true, "thickest_mixed_layer_angstrom": 0.0, "contact_atoms": 24, "contact_atoms_over_3.6_angstrom_from_the_semiconductors": 16, "structure_from_the_learned_potential": {"lattice_angstrom": [[5.035, 0.0, 0.0], [0.0, 5.035, 0.0], [2.547, 0.944, 33.342]], "species": ["Zn", "Zn", "Zn", "Zn", "Zn", "Zn", "Zn", "Zn", "C", "C", "C", "C", "C", "C", "C", "C", "C", "C", "C", "C", "C", "C", "C", "C", "C", "C", "C", "C", "C", "C", "C", "C", "C", "C", "C", "C", "C", "C", "C", "C", "C", "C", "C", "C", "C", "C", "C", "C", "C", "C", "C", "C", "C", "C", "C", "C", "C", "C", "C", "C", "C", "C", "C", "C", "C", "C", "C", "C", "C", "C", "C", "C", "C", "C", "C", "C", "C", "C", "C", "C", "C", "C", "C", "C", "C", "C", "C", "C", "C", "C", "C", "C", "C", "C", "C", "C", "Zn", "Zn", "Zn", "Zn", "Zn", "Zn", "Zn", "Zn", "Zn", "Zn", "Zn", "Zn", "Zn", "Zn", "Zn", "Zn"], "cartesian_positions_angstrom": [[4.567, 2.212, -12.858], [2.944, 4.979, -12.857], [0.439, 4.747, -12.866], [2.075, 2.46, -12.824], [4.104, 3.798, -10.862], [0.878, 1.29, -10.855], [1.656, 3.829, -10.667], [3.329, 1.292, -10.648], [0.792, 1.256, -8.815], [4.221, 1.252, -8.808], [0.822, 3.778, -8.812], [4.254, 3.774, -8.816], [1.171, 0.004, -8.024], [3.876, 5.024, -8.022], [3.879, 2.518, -8.026], [1.17, 2.515, -8.026], [2.524, 2.517, -7.216], [2.522, -0.001, -7.211], [0.007, 2.519, -7.016], [0.008, 0.001, -7.014], [2.519, 3.774, -6.286], [2.52, 1.26, -6.285], [0.003, 3.775, -6.173], [0.0, 1.262, -6.17], [3.764, 3.778, -5.338], [3.765, 1.268, -5.335], [1.275, 1.264, -5.337], [1.274, 3.774, -5.338], [1.274, 0.0, -4.453], [3.761, 2.523, -4.446], [3.761, 5.04, -4.452], [1.275, 2.52, -4.447], [2.518, 2.518, -3.561], [2.518, 0.0, -3.561], [0.0, 2.518, -3.561], [0.0, 0.0, -3.561], [2.518, 3.777, -2.67], [2.518, 1.259, -2.67], [0.0, 3.777, -2.67], [0.0, 1.259, -2.67], [3.777, 1.259, -1.78], [3.777, 3.777, -1.78], [1.259, 1.259, -1.78], [1.259, 3.777, -1.78], [3.777, 2.518, -0.89], [3.777, 5.036, -0.89], [1.259, 2.518, -0.89], [1.259, 5.036, -0.89], [0.0, 0.0, 0.0], [0.0, 2.518, 0.0], [2.518, 0.0, 0.0], [2.518, 2.518, 0.0], [0.0, 1.259, 0.89], [0.0, 3.777, 0.89], [2.518, 1.259, 0.89], [2.518, 3.777, 0.89], [1.259, 3.777, 1.78], [1.259, 1.259, 1.78], [3.777, 3.777, 1.78], [3.777, 1.259, 1.78], [1.259, 0.0, 2.67], [1.259, 2.518, 2.67], [3.777, 0.0, 2.67], [3.777, 2.518, 2.67], [2.518, 2.518, 3.561], [2.518, 0.0, 3.561], [5.036, 2.518, 3.561], [5.036, 0.0, 3.561], [0.0, 1.259, 4.443], [-0.005, 3.777, 4.441], [2.513, 3.777, 4.456], [2.519, 1.26, 4.454], [1.236, 3.772, 5.336], [1.244, 1.255, 5.335], [3.793, 1.258, 5.336], [3.789, 3.776, 5.337], [1.237, 5.031, 6.221], [3.791, 2.517, 6.225], [3.79, 5.035, 6.225], [1.242, 2.513, 6.224], [2.512, -0.004, 7.056], [2.517, 2.516, 7.058], [-0.0, 0.001, 7.176], [-0.002, 2.516, 7.176], [2.517, 1.257, 7.902], [2.519, 3.775, 7.903], [0.005, 3.777, 8.102], [0.002, 1.259, 8.106], [1.358, 3.768, 8.915], [3.683, 3.779, 8.91], [1.354, 1.255, 8.917], [3.679, 1.253, 8.913], [1.73, 2.512, 9.701], [3.33, 2.519, 9.699], [1.691, -0.008, 9.709], [3.292, -0.001, 9.697], [4.21, 2.472, 11.539], [0.758, 4.969, 11.517], [1.619, 2.473, 11.742], [3.35, 5.005, 11.75], [0.429, 1.319, 13.72], [2.034, 4.07, 13.759], [4.566, 3.845, 13.747], [2.973, 1.575, 13.748], [1.64, 2.158, 15.869], [0.756, -0.364, 15.928], [3.281, 4.098, 16.1], [4.16, 1.578, 16.073], [0.886, 3.152, 18.162], [1.749, 0.633, 18.134], [4.27, 0.043, 18.317], [3.406, 2.557, 18.371]]}, "structure_relaxed_in_r2scan": {"lattice_angstrom": [[5.035, 0.0, 0.0], [0.0, 5.035, 0.0], [2.552, 1.236, 33.175]], "species": ["Zn", "Zn", "Zn", "Zn", "Zn", "Zn", "Zn", "Zn", "C", "C", "C", "C", "C", "C", "C", "C", "C", "C", "C", "C", "C", "C", "C", "C", "C", "C", "C", "C", "C", "C", "C", "C", "C", "C", "C", "C", "C", "C", "C", "C", "C", "C", "C", "C", "C", "C", "C", "C", "C", "C", "C", "C", "C", "C", "C", "C", "C", "C", "C", "C", "C", "C", "C", "C", "C", "C", "C", "C", "C", "C", "C", "C", "C", "C", "C", "C", "C", "C", "C", "C", "C", "C", "C", "C", "C", "C", "C", "C", "C", "C", "C", "C", "C", "C", "C", "C", "Zn", "Zn", "Zn", "Zn", "Zn", "Zn", "Zn", "Zn", "Zn", "Zn", "Zn", "Zn", "Zn", "Zn", "Zn", "Zn"], "cartesian_positions_angstrom": [[4.385, 2.197, -12.866], [2.918, 4.83, -12.857], [0.41, 4.71, -12.871], [1.882, 2.313, -12.867], [4.1, 3.809, -10.838], [0.701, 1.275, -10.844], [1.649, 3.827, -10.683], [3.159, 1.304, -10.612], [0.8, 1.26, -8.81], [4.198, 1.26, -8.814], [0.833, 3.778, -8.811], [4.238, 3.777, -8.82], [1.176, 0.004, -8.024], [3.86, 5.032, -8.027], [3.86, 2.524, -8.027], [1.177, 2.517, -8.026], [2.518, 2.522, -7.213], [2.518, 0.001, -7.213], [-0.001, 2.518, -7.026], [-0.001, -0.0, -7.025], [2.516, 3.779, -6.284], [2.522, 1.261, -6.289], [0.001, 3.776, -6.178], [0.0, 1.259, -6.179], [3.764, 3.774, -5.34], [3.764, 1.257, -5.34], [1.275, 1.258, -5.342], [1.272, 3.776, -5.338], [1.273, 0.001, -4.45], [3.763, 2.515, -4.45], [3.763, 5.033, -4.45], [1.273, 2.516, -4.451], [2.518, 2.518, -3.561], [2.518, 0.0, -3.561], [0.0, 2.518, -3.561], [0.0, 0.0, -3.561], [2.518, 3.777, -2.67], [2.518, 1.259, -2.67], [0.0, 3.777, -2.67], [0.0, 1.259, -2.67], [3.777, 1.259, -1.78], [3.777, 3.777, -1.78], [1.259, 1.259, -1.78], [1.259, 3.777, -1.78], [3.777, 2.518, -0.89], [3.777, 5.036, -0.89], [1.259, 2.518, -0.89], [1.259, 5.036, -0.89], [0.0, 0.0, 0.0], [0.0, 2.518, 0.0], [2.518, 0.0, 0.0], [2.518, 2.518, 0.0], [0.0, 1.259, 0.89], [0.0, 3.777, 0.89], [2.518, 1.259, 0.89], [2.518, 3.777, 0.89], [1.259, 3.777, 1.78], [1.259, 1.259, 1.78], [3.777, 3.777, 1.78], [3.777, 1.259, 1.78], [1.259, 0.0, 2.67], [1.259, 2.518, 2.67], [3.777, 0.0, 2.67], [3.777, 2.518, 2.67], [2.518, 2.518, 3.561], [2.518, 0.0, 3.561], [5.036, 2.518, 3.561], [5.036, 0.0, 3.561], [0.005, 1.259, 4.446], [0.004, 3.777, 4.446], [2.514, 3.777, 4.456], [2.514, 1.259, 4.456], [1.245, 3.774, 5.347], [1.245, 1.262, 5.347], [3.792, 1.262, 5.336], [3.792, 3.778, 5.338], [1.243, 5.036, 6.231], [3.791, 2.52, 6.229], [3.792, 5.038, 6.227], [1.239, 2.518, 6.24], [2.518, 0.001, 7.066], [2.519, 2.52, 7.069], [0.001, 0.003, 7.178], [-0.007, 2.522, 7.186], [2.513, 1.26, 7.914], [2.521, 3.78, 7.916], [0.002, 3.784, 8.11], [-0.003, 1.26, 8.108], [1.348, 3.773, 8.919], [3.695, 3.78, 8.919], [1.34, 1.266, 8.918], [3.688, 1.26, 8.916], [1.72, 2.519, 9.713], [3.351, 2.52, 9.706], [1.68, 0.003, 9.706], [3.317, 0.002, 9.703], [4.206, 2.471, 11.564], [0.656, 4.999, 11.51], [1.622, 2.498, 11.735], [3.233, 5.022, 11.737], [0.432, 1.471, 13.75], [1.892, 4.106, 13.762], [4.424, 3.988, 13.758], [2.961, 1.59, 13.764], [1.768, 2.299, 15.923], [0.56, -0.235, 15.928], [3.081, 4.821, 15.928], [4.292, 2.281, 15.926], [0.561, 2.726, 18.14], [1.77, 0.19, 18.147], [4.292, 0.213, 18.145], [3.083, 2.709, 18.142]]}}], "notes_on_the_results": {"notes": ["in cell 1 the thin contact has sheared, changed its structure or lost its order, as most atoms in its middle have left its crystal's sites, and the interface energy includes what that gained", "the learned potential has this contact's own cell up to 12% from r²SCAN's, so its choice of cells, and the strain energy that the interface energy rests on, are less sure"]}, "run_times": ["structure search with the learned potential PET-MAD (112 atoms): 767 s on 16 vCPUs (AMD EPYC).", "r²SCAN relaxation in our DFT code (112 atoms): 240 s on 16 vCPUs (AMD EPYC).", "r²SCAN single point in our DFT code (112 atoms): 214 s on 16 vCPUs (AMD EPYC)."]}